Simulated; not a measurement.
{"formula": "Ba3MgW2O9", "space_group": "C2", "property": "relaxed structure and formation energy", "method": {"name": "r²SCAN+U (U = 3 eV on W)", "program": "dft", "known_error": "On oxides and halides with a U in our tests, it missed measured formation enthalpies by 0.03 eV per atom and volumes by 1% on average. Its competing phases and elements may have used one too. Put on one zero, their energies agreed within 0.13 meV per atom in nine of ten, but about one magnetic run in fifty ended in another state."}, "notes": ["A learned potential took the relaxation's first steps, and DFT finished it. No distortion of lower symmetry was looked for, except any that an order of spins or orbitals brings, so the crystal may be unstable against one.", "The values with spin–orbit coupling rest on a further run, with no atom moved and the spins started along c. All the others leave it out.", "The hull is built from a list of measured and predicted phases of these elements, in the same method. Most of those were relaxed by a learned potential and then loosely by DFT, which in a few left the potential's cell as it was.", "The energies of the metals with a U, and of O₂, F₂ and Cl₂, each have a shift that is fitted to measured formation enthalpies.", "A label such as Ba1 counts that element's sites, in the structure's order.", "The formation energy is relative to bcc Ba, hcp Mg, W's fitted energy and O₂'s fitted energy.", "Our list of phases has no other structure of this formula, so none was compared.", "Its gap is called direct or indirect in the zone of the magnetic cell, which is twice as large as the crystal's primitive cell and folds its bands.", "The formation energy isn't corrected for spin–orbit coupling.", "The gap in r²SCAN+U may be too narrow, but a U on Mo or W can also open a gap in a crystal that is really a metal.", "The magnetic orders were compared without spin–orbit coupling, which is strong on W, and can change which is lowest.", "r²SCAN+U can choose the wrong magnetic order, or give one to a crystal that really has none.", "A U can give moments to a compound with one d electron that really has none, as it does the metal SrVO₃, and VO₂, whose ions really pair.", "With a U, an order of the d orbitals can distort a crystal far more than it really does."], "caution": "Some of these results are doubtful; see the notes after them.", "values": {"formation_energy_eV_per_atom": -2.853, "energy_above_hull_meV_per_atom": 43, "band_gap_eV": 0.93, "gap_is_direct": false, "least_direct_gap_eV": 0.97, "density_g_per_cm3": 7.76, "volume_Å3_per_atom": 13.52, "magnetic_order": "antiferromagnetic", "kind_of_order_is_decided_in_this_method": true, "net_moment_μB_per_formula_unit": 0.0, "band_gap_with_spin_orbit_eV": 0.89, "dimensions_of_bonding": 3, "is_polar": true, "nearest_neighbours_Å": {"W–O": 1.88, "Mg–O": 2.07, "Ba–O": 2.84}, "neighbours": {"Ba1 and Ba2": "12 O at 2.84 to 3.00 Å [BaO₁₂ cuboctahedron]", "Mg": "6 O (2 at 2.07, 2 at 2.14 and 2 at 2.16 Å) [MgO₆ octahedron]", "W": "6 O at 1.88 to 2.15 Å [WO₆ octahedron, uneven bonds, angles 87 to 93°]", "O1 and O5": "2 W at 1.97 to 2.15 Å (175 to 180° apart) and 4 Ba at 2.84 to 3.00 Å", "O2, O3 and O4": "1 W at 1.88 to 1.97 Å, 1 Mg at 2.07 to 2.16 Å and 4 Ba at 2.84 to 2.90 Å"}, "shortest_distances_of_other_pairs_Å": {"Ba–W": 3.44, "Ba–Mg": 3.49}, "lowest_mixture_of_other_formulas": [{"formula": "Ba2MgWO6", "space_group": "Fm-3m", "share_of_atoms": 0.667, "formation_energy_eV_per_atom": -3.003, "structure_is_from": "the Materials Project"}, {"formula": "Ba3W2O9", "space_group": "R-3c", "share_of_atoms": 0.311, "formation_energy_eV_per_atom": -2.877, "structure_is_from": "the Materials Project"}, {"formula": "W", "share_of_atoms": 0.022}], "energy_above_that_mixture_meV_per_atom": 43}, "structure": {"cell": {"a": 10.052, "b": 5.722, "c": 7.056, "beta": 90.91}, "sites": [["Ba", "2a", 0, 0, 0], ["Ba", "4c", 0.1667, 0.4935, 0.3391], ["Mg", "2b", 0, 0.9993, 0.5], ["W", "4c", 0.1658, 0.4955, 0.8272], ["O", "2a", 0, 0.4971, 0], ["O", "4c", 0.0864, 0.2503, 0.6745], ["O", "4c", 0.0872, 0.7345, 0.6806], ["O", "4c", 0.1725, 0.9902, 0.3271], ["O", "4c", 0.2472, 0.2667, 0.0014]], "relaxed_in": "r²SCAN+U (U = 3 eV on W)", "before_relaxation": {"source": "a calculated one from the Alexandria database", "space_group": "P-3m1", "cell": {"a": 5.886, "c": 7.079}, "sites": [["Ba", "1a", 0, 0, 0], ["Ba", "2d", "1/3", "2/3", 0.3385], ["Mg", "1b", 0, 0, 0.5], ["W", "2d", "1/3", "2/3", 0.8264], ["O", "3e", 0.5, 0, 0], ["O", "6i", 0.1706, 0.8294, 0.6776]]}}, "notes_on_the_results": {"notes": ["The crystal's relaxation began in space group P-3m1 with 15 atoms in the primitive cell, and didn't keep that symmetry.", "Through its 12 O, Ba1 shares faces with 6 Ba, 2 Mg and 6 W, and corners with 12 Ba. Through its 12 O, Ba2 shares faces with 6 Ba, 3 Mg and 5 W, and corners with 12 Ba. Through its 6 O, Mg shares faces with 8 Ba, and corners with 6 W. Through its 6 O, W shares faces with 8 Ba, and corners with 3 Mg and 3 W (W–O–W 175 to 180°).", "The lowest calculated mixture of competing phases rests on the fitted energy of W, with which that metal's compounds are usually off by 0.1 eV for each of its atoms, and seldom by over 0.3. Alloys and other metal-rich compounds of W are left out in r²SCAN+U, and one of them might lower the mixture.", "Occupations of the d shells' natural orbitals, out of 1 for each spin, with U = 3 eV on W: W, majority 0.95, 0.38, 0.35, 0.34, 0.31 and minority 0.36, 0.34, 0.30, 0.28, 0.24.", "The electrons with a U may settle in several states, and this is the lowest that a search found in this cell. The orbitals with a U have less symmetry than the starting structure, and the atoms were free to follow."]}, "run_times": {"relaxation_and_ground_state": ["The learned potential PET-MAD, first guess at the structure, which DFT may not use (15 atoms): 14 s on 4 vCPUs (AMD EPYC).", "r²SCAN+U single point, 10 runs: from 18 s (15 atoms, 4×4×4 k-mesh, spin-polarised) to 43 s (30 atoms, 18 k-points, spin-polarised, light settings) on 4 vCPUs (AMD EPYC), summing to 4.7 min.", "r²SCAN+U single point, 12 runs (spin-polarised): from 14 s (15 atoms, 100 k-points, light settings) to 49 s (15 atoms, 256 k-points) on 16 vCPUs (AMD EPYC), summing to 4.8 min.", "r²SCAN+U search for the lowest filling of the orbitals, 3 runs (spin-polarised, light settings): from 41 s (30 atoms, 8 k-points) to 4.8 min (15 atoms, 18 k-points) on 4 vCPUs (AMD EPYC), summing to 8.3 min.", "r²SCAN+U relaxation, 5 runs (spin-polarised): from 24 s (15 atoms, 90 k-points, 3 steps) to 1.7 min (30 atoms, 120 k-points, 6 steps) on 16 vCPUs (AMD EPYC), summing to 4.7 min.", "r²SCAN+U single point with band energies, 4 runs (30 atoms, spin-polarised): from 35 s (36 k-points, bands at 14 k-points) to 2.3 min (120 k-points, bands at 117 k-points) on 16 vCPUs (AMD EPYC), summing to 5.4 min.", "r²SCAN+U+SOC single point with band energies (30 atoms, 36 k-points, bands at 14 k-points): 9.3 min on 16 vCPUs (AMD EPYC).", "Together these used 7.3 vCPU-hours."]}}